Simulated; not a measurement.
{"formula": "C10H10N8", "space_group": "P2_1/c", "property": "effective masses", "method": {"name": "r²SCAN+rVV10 without spin–orbit coupling or phonons, as the bare bands' conductivity masses, averaged over each edge's carriers at 300 K", "program": "The DFT code and BoltzTraP2 26.3.1"}, "notes": ["A carrier's mass is the harmonic mean over directions.", "The distance to the next band is the least at one k-point, among the states within 0.1 eV of the edge.", "Values are capped at 50 mₑ. A heavier mass is only rough, and the interpolation's noise can make it far too light.", "Coordinates of k are in the reciprocal axes of the conventional cell."], "caution": "Some of these results are doubtful; see the notes after them.", "values": {"electron_mass_mₑ": 1.2, "electron_masses_by_direction_mₑ": {"along b": 0.57, "at 6° from the normal to the ab plane": 1.9, "at 6° from a": 6.1}, "electron_density_of_states_mass_mₑ": 1.7, "effective_density_of_conduction_states_at_300_K_per_cm3": 5.7e+19, "conduction_bottom_at": "zone-boundary point k = (0.5, 0, 0)", "distance_to_the_next_conduction_band_eV": 0.25, "hole_mass_mₑ": 3.6, "hole_masses_by_direction_mₑ": {"along b": 1.3, "at 2° from a": 15, "at 2° from the normal to the ab plane": "over 50"}, "hole_density_of_states_mass_mₑ": 7.8, "effective_density_of_valence_states_at_300_K_per_cm3": 5.5e+20, "valence_top_at": "Γ", "distance_to_the_next_valence_band_eV": 0.0}, "structure": {"cell": {"a": 8.283, "b": 6.691, "c": 9.293, "beta": 95.36}, "sites": [["C", "4e", 0.0781, 0.2182, 0.4436], ["C", "4e", 0.1968, 0.1288, 0.9964], ["C", "4e", 0.2923, 0.1474, 0.1282], ["C", "4e", 0.305, 0.6802, 0.4668], ["C", "4e", 0.3886, 0.6677, 0.6031], ["H", "4e", 0.0344, 0.1506, 0.7444], ["H", "4e", 0.0823, 0.6432, 0.2284], ["H", "4e", 0.2926, 0.2142, 0.6891], ["H", "4e", 0.3153, 0.6883, 0.8996], ["H", "4e", 0.4594, 0.707, 0.149], ["N", "4e", 0.0057, 0.7499, 0.1846], ["N", "4e", 0.057, 0.0662, 0.5296], ["N", "4e", 0.2089, 0.5334, 0.4135], ["N", "4e", 0.3858, -0.0009, 0.1823]], "relaxed_in": "r²SCAN+rVV10", "starting_structure": "a measured one from the Crystallography Open Database"}, "ground_state": {"method": "r²SCAN+rVV10", "program": "dft", "energy_above_hull_meV_per_atom": 222, "magnetic_order": "none"}, "notes_on_the_results": {"notes": ["Holes, whose edge lies at Γ: 1.32 mₑ along b, 15.4 at 2° from a and 110 at 2° from the normal to the ab plane, with a harmonic mean of 3.60. Their density-of-states mass, with all bands and valleys, is 7.85 mₑ. At the edge's own wavevector, the next band lies 0.02 eV lower. Among the states within 0.1 eV of the edge, that vertical distance falls to zero.", "The remaining notes are on the crystal's structure and ground state.", "Its volume ends 7% smaller than in the measured structure from which it began. The calculation leaves out thermal and zero-point expansion.", "In our tests on crystals of molecules, so narrow a gap in r²SCAN+rVV10 was typically 25 to 40% narrower than HSE06's, which may itself be too narrow."], "on_the_method": {"known_error": "We have no test on crystals of molecules or on bands as narrow as its holes', whose masses depend strongly on the functional, and whose real carriers often hop as small polarons."}}, "run_times": {"this_property": ["r²SCAN+rVV10 single point with band energies, 6 runs (56 atoms, 24 k-points): from 6 s (bands at 5 k-points) to 62 s (bands at 320 k-points) on 16 vCPUs, summing to 2.5 min.", "BoltzTraP2, band interpolation and Boltzmann transport (56 atoms, 4 bands, 510 irreducible k-points): 15 s on 4 vCPUs (AMD EPYC).", "Together these used 41 vCPU-minutes."]}}